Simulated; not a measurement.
{"formula": "Fe3Co", "space_group": "P2_1/m", "property": "magnetic ground state among collinear orders", "method": {"name": "r²SCAN", "program": "dft", "known_error": "On metals of V to Ni other than oxides and halides in our tests, it told rightly whether a magnet has a net moment or is an antiferromagnet in 82 of 96, made strong magnets' net moments 14% too large on average, and gave moments to 13 of 22 that have no magnetic order. Its competing phases and elements may have used any of our builds. Put on one zero, their energies agreed within 0.13 meV per atom in nine of ten, but about one magnetic run in fifty ended in another state."}, "notes": ["The moments are spins alone, and a site's is that within a sphere whose radius is about 0.4 of its atom's shortest bond.", "A label such as Fe1 counts that element's sites, in the structure's order.", "Moments that are too large can reverse the polarisation's sign, as they do in iron.", "r²SCAN puts the magnetic metals Cr, Fe and Co too low in energy beside many of their compounds, so one that has been made can seem unstable, most of all where that element is among its competing phases.", "In our tests r²SCAN made most magnetic metals' net moments too large, a few by over half. A weak moment can be several times too large, and even a large one may not be real."], "caution": "Some of these results are doubtful; see the notes after them.", "structure": {"cell": {"a": 2.468, "b": 4.012, "c": 9.324, "beta": 94.78}, "sites": [["Fe", "2e", 0.0599, 0.25, 0.1892], ["Fe", "2e", 0.3107, 0.25, 0.9362], ["Fe", "2e", 0.5516, 0.25, 0.6832], ["Co", "2e", 0.8134, 0.25, 0.4372]], "relaxed_in": "r²SCAN", "starting_structure": "a calculated one from the Alexandria database"}, "values": {"magnetic_order": "ferromagnetic", "kind_of_order_is_decided_in_this_method": true, "net_moment_μB_per_formula_unit": 9.85, "magnetisation_T": 2.49, "site_moments_μB": {"Fe1": 2.79, "Fe2": 2.76, "Fe3": 2.84, "Co": 2.03}, "spin_polarisation_at_fermi_level_percent": -40, "list_of_orders": [{"order": "parallel spins", "energy_meV_per_magnetic_atom": 0}, {"order": "spins opposed in none of the Co–Fe3 pairs at 2.43 Å, none of the Fe1–Fe2 pairs at 2.46 Å and half of the Fe2–Fe2 pairs at 2.47 Å", "energy_meV_per_magnetic_atom": 89}, {"order": "spins opposed in 1/3 of the Co–Fe3 pairs at 2.43 Å, none of the Fe1–Fe2 pairs at 2.46 Å and none of the Fe2–Fe2 pairs at 2.47 Å", "energy_meV_per_magnetic_atom": 107}, {"order": "Co opposed to Fe (spins opposed in all of the Co–Fe3 pairs at 2.43 Å, none of the Fe1–Fe2 pairs at 2.46 Å and none of the Fe2–Fe2 pairs at 2.47 Å) (1.5 μB on Co)", "energy_meV_per_magnetic_atom": 247}]}, "measured": ["Measured on Fe3Co (phase not stated): saturation magnetisation 2.504 T (298 K).", "Measured on Fe3Co (phase not stated): saturation moment per atom 2.5 μB (approximate peak value of Fe-Co alloys near this composition).", "Measured on Fe0.75Co0.25 (alloy, Im-3m): saturation moment per atom 2.45 μB (magnetization)."], "ground_state": {"method": "r²SCAN", "program": "dft", "energy_above_hull_meV_per_atom": 52}, "notes_on_the_results": {"notes": ["By their coarse meshes of k-points, the list's energies can be several meV off.", "The polarisation is averaged over about 0.1 eV, and is negative since it favours the minority spin.", "Another structure of this formula, one from the Materials Project in space group P4/mmm, lies 47 meV per atom below the crystal.", "This is the lowest state found from 44 collinear starts. The list's distances and energies, per Fe or Co atom, are from rougher runs with fewer k-points, on the structure relaxed from parallel spins. With the two compared states relaxed and with the full k-points, the best other state lies 85 meV per Fe or Co atom higher. The list leaves out further states, from +186 up."]}}